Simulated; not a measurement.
{"material": "GaSb/Zn₀.₆₂₅Mg₀.₃₇₅Se₀.₁₈₇₅Te₀.₈₁₂₅ on GaSb(110)", "family": "junctions between semiconductors of different families", "design": {"substrate": "GaSb", "face": "110", "first": "GaSb", "second": "Zn0.625Mg0.375Se0.1875Te0.8125"}, "junction": "GaSb/Zn₀.₆₂₅Mg₀.₃₇₅Se₀.₁₈₇₅Te₀.₈₁₂₅ on GaSb(110)", "substrate": "GaSb", "face": "110", "method": "VASP. Each layer is strained to the substrate's lattice and relaxed in r²SCAN+rVV10. Its band edges are HSE06's, plus the shift that spin–orbit coupling gives the valence edge in r²SCAN. A superlattice of the two, relaxed in r²SCAN, lines them up. An alloy's conduction edge is the centre of its lowest unfolded valley. Its valence edge comes from the centre of its cell's three top levels, split again by the standard three-band formula, with its parents' calculated splitting under this strain and the cell's own strength of spin–orbit coupling.", "check_against_measurements": {"summary": "Against 14 measured junctions between families, the barrier for holes missed by 0.38 eV on average and by up to 0.75. Ten have germanium or its tin alloy as one side, six of them from one laboratory, and all ten steps came out too large in size. Only two join a III–V to a II–VI, and both came out about 0.2 eV too small. The other two, with silicon and copper chloride, came out 0.6 eV too small, and silicon-rich layers were left out of these rules after that was seen. Ten were measured on (001), where the offset depends on the interface's make-up, and all were calculated on (110). Barriers for electrons missed by 0.34 on average, their changes were no better than predicting none, and the gaps weren't scored.", "properties": {"barrier for holes": {"bar": "missed, with values 0.38 eV off on average against a bar of 0.34, though its error in a change is 0.17 where predicting no change has 0.49", "least_change_taken_as_resolved": "0.65 eV"}}, "failed": {"barrier for electrons": "an error in a change of 0.34 eV, against a bar of 0.17 and 0.33 for predicting no change"}}, "limits": "The atoms are at rest and the interfaces abrupt. Each layer is taken as coherent and uniform, whether or not it could be grown so. This method's gaps are mostly too small, by up to about 0.3 eV in cubic III–V compounds, 0.5 in cubic II–VI ones and 0.9 in ZnO, so it can close a narrow gap that is really open. Real interfaces between families mix and dope each other, which is left out. Against the centre of the top levels in cells of 256 atoms, in r²SCAN without spin–orbit coupling, an alloy's valence edge was mostly within 0.04 eV, but up to 0.12 too low in alloys of very unlike anions, whose highest, partly localised level lay up to 0.18 above it. The small cell also mixes the valleys, so the conduction edge can lie 0.3 eV above the cell's lowest level, and is then uncertain by about 0.1.", "definition": "A barrier is the step in energy that a carrier meets in passing from the first layer into the second, as the mean of the superlattice's two interfaces. For electrons it is the second layer's conduction edge less the first's, and for holes the first layer's valence edge less the second's.", "barriers_eV": {"HSE06": {"electrons": 0.4, "holes": 1.169}, "HSE06 with spin–orbit coupling": {"electrons": 0.4, "holes": 1.153}}, "alignment_as_calculated": "of type I, with both carriers in the first layer, though its smaller barrier is near enough to zero for the method's error to change the type", "first_layer": {"material": "GaSb", "cell": "four atoms", "unstrained_a_by_Vegards_law_A": 6.109, "mean_strain_in_plane_percent": 0.0, "strain_along_growth_axis_percent": 0.0, "mean_tensile_stress_in_plane_GPa": -0.1, "mean_bond_lengths_A": {"Ga–Sb": 2.645}, "band_gap_eV": {"HSE06": 0.815, "HSE06 with spin–orbit coupling": 0.593}, "HSE06_valleys_above_conduction_edge_eV": {"Γ": [-0.0], "L": [0.19, 0.19, 0.19, 0.19], "Δ": [0.55, 0.55, 0.55], "X": [0.6, 0.6, 0.6]}, "r2SCAN_splitting_of_top_two_valence_bands_eV": 0.0, "structure_before_relaxing": {"cell_A": [[4.32, 0.0, 0.0], [0.0, 6.109, 0.0], [0.0, 0.0, 4.32]], "symbols": ["Ga", "Sb", "Ga", "Sb"], "positions_A": [[0.0, 0.0, 1.08], [0.0, 1.527, 3.24], [2.16, 3.054, 3.24], [2.16, 4.582, 1.08]]}, "structure_after_relaxing": {"cell_A": [[4.32, 0.0, 0.0], [0.0, 6.109, 0.0], [0.0, 0.0, 4.32]], "symbols": ["Ga", "Sb", "Ga", "Sb"], "positions_A": [[0.0, 0.0, 1.08], [0.0, 1.527, 3.24], [2.16, 3.054, 3.24], [2.16, 4.582, 1.08]]}}, "second_layer": {"material": "Zn0.625Mg0.375Se0.1875Te0.8125", "cell": "one special quasirandom structure of 32 atoms", "unstrained_a_by_Vegards_law_A": 6.136, "mean_strain_in_plane_percent": -0.44, "strain_along_growth_axis_percent": 0.09, "mean_tensile_stress_in_plane_GPa": -0.5, "mean_bond_lengths_A": {"Mg–Se": 2.587, "Mg–Te": 2.751, "Zn–Se": 2.495, "Zn–Te": 2.64}, "band_gap_eV": {"HSE06": 2.384, "HSE06 with spin–orbit coupling": 2.147}, "HSE06_valleys_above_conduction_edge_eV": {"Γ": [0.0], "X": [0.8, 0.81, 0.73], "L": [0.82, 0.81, 0.78, 0.76], "Δ": [0.92, 0.92, 0.82]}, "splitting_of_top_two_valence_bands_from_its_parents_under_this_strain_eV": 0.032, "small_cells_own_highest_level_above_the_valence_edge_eV": 0.011, "structure_before_relaxing": {"cell_A": [[8.639, 0.0, 0.0], [0.0, 12.218, 0.0], [0.0, 0.0, 8.701]], "symbols": ["Zn", "Se", "Mg", "Te", "Zn", "Te", "Zn", "Te", "Zn", "Se", "Mg", "Te", "Zn", "Te", "Mg", "Te", "Zn", "Te", "Zn", "Te", "Zn", "Te", "Zn", "Te", "Mg", "Te", "Mg", "Te", "Mg", "Te", "Zn", "Se"], "positions_A": [[0.0, 0.0, 1.088], [0.0, 1.527, 3.263], [2.16, 3.054, 3.263], [2.16, 4.582, 1.088], [0.0, 0.0, 5.438], [0.0, 1.527, 7.613], [2.16, 3.054, 7.613], [2.16, 4.582, 5.438], [0.0, 6.109, 1.088], [0.0, 7.636, 3.263], [2.16, 9.164, 3.263], [2.16, 10.691, 1.088], [0.0, 6.109, 5.438], [0.0, 7.636, 7.613], [2.16, 9.164, 7.613], [2.16, 10.691, 5.438], [4.32, 0.0, 1.088], [4.32, 1.527, 3.263], [6.48, 3.054, 3.263], [6.48, 4.582, 1.088], [4.32, 0.0, 5.438], [4.32, 1.527, 7.613], [6.48, 3.054, 7.613], [6.48, 4.582, 5.438], [4.32, 6.109, 1.088], [4.32, 7.636, 3.263], [6.48, 9.164, 3.263], [6.48, 10.691, 1.088], [4.32, 6.109, 5.438], [4.32, 7.636, 7.613], [6.48, 9.164, 7.613], [6.48, 10.691, 5.438]]}, "structure_after_relaxing": {"cell_A": [[8.639, 0.0, 0.0], [0.0, 12.218, 0.0], [0.0, 0.0, 8.685]], "symbols": ["Zn", "Se", "Mg", "Te", "Zn", "Te", "Zn", "Te", "Zn", "Se", "Mg", "Te", "Zn", "Te", "Mg", "Te", "Zn", "Te", "Zn", "Te", "Zn", "Te", "Zn", "Te", "Mg", "Te", "Mg", "Te", "Mg", "Te", "Zn", "Se"], "positions_A": [[-0.051, 0.108, 1.163], [-0.111, 1.408, 3.283], [2.009, 2.862, 3.25], [2.074, 4.555, 1.045], [-0.117, 0.041, 5.375], [-0.021, 1.489, 7.594], [2.109, 3.018, 7.585], [2.057, 4.536, 5.446], [-0.035, 6.155, 1.138], [-0.037, 7.516, 3.266], [2.003, 9.085, 3.248], [2.121, 10.851, 1.133], [-0.03, 6.131, 5.359], [-0.081, 7.613, 7.575], [2.123, 9.266, 7.584], [2.128, 10.854, 5.363], [4.361, 0.026, 1.079], [4.422, 1.462, 3.282], [6.597, 2.929, 3.27], [6.582, 4.473, 1.129], [4.452, -0.043, 5.45], [4.335, 1.541, 7.59], [6.523, 3.042, 7.608], [6.567, 4.476, 5.401], [4.367, 6.089, 1.045], [4.347, 7.689, 3.254], [6.63, 9.201, 3.406], [6.516, 10.731, 1.057], [4.326, 6.062, 5.432], [4.427, 7.78, 7.565], [6.555, 9.334, 7.506], [6.527, 10.772, 5.48]]}}, "superlattice_before_relaxing": {"cell_A": [[8.639, 0.0, 0.0], [0.0, 12.218, 0.0], [0.0, 0.0, 34.649]], "symbols": ["Ga", "Sb", "Ga", "Sb", "Ga", "Sb", "Ga", "Sb", "Ga", "Sb", "Ga", "Sb", "Ga", "Sb", "Ga", "Sb", "Ga", "Sb", "Ga", "Sb", "Ga", "Sb", "Ga", "Sb", "Ga", "Sb", "Ga", "Sb", "Ga", "Sb", "Ga", "Sb", "Ga", "Sb", "Ga", "Sb", "Ga", "Sb", "Ga", "Sb", "Ga", "Sb", "Ga", "Sb", "Ga", "Sb", "Ga", "Sb", "Ga", "Sb", "Ga", "Sb", "Ga", "Sb", "Ga", "Sb", "Ga", "Sb", "Ga", "Sb", "Ga", "Sb", "Ga", "Sb", "Zn", "Se", "Mg", "Te", "Zn", "Te", "Zn", "Te", "Zn", "Se", "Mg", "Te", "Zn", "Te", "Mg", "Te", "Zn", "Te", "Zn", "Te", "Zn", "Te", "Zn", "Te", "Mg", "Te", "Mg", "Te", "Mg", "Te", "Zn", "Se", "Zn", "Se", "Mg", "Te", "Zn", "Te", "Zn", "Te", "Zn", "Se", "Mg", "Te", "Zn", "Te", "Mg", "Te", "Zn", "Te", "Zn", "Te", "Zn", "Te", "Zn", "Te", "Mg", "Te", "Mg", "Te", "Mg", "Te", "Zn", "Se"], "positions_A": [[0.0, -0.0, 1.08], [0.0, 1.527, 3.24], [2.16, 3.054, 3.24], [2.16, 4.582, 1.08], [0.0, -0.0, 5.4], [0.0, 1.527, 7.56], [2.16, 3.054, 7.56], [2.16, 4.582, 5.4], [0.0, -0.0, 9.719], [0.0, 1.527, 11.879], [2.16, 3.054, 11.879], [2.16, 4.582, 9.719], [0.0, -0.0, 14.039], [0.0, 1.527, 16.199], [2.16, 3.054, 16.199], [2.16, 4.582, 14.039], [0.0, 6.109, 1.08], [0.0, 7.636, 3.24], [2.16, 9.164, 3.24], [2.16, 10.691, 1.08], [0.0, 6.109, 5.4], [0.0, 7.636, 7.56], [2.16, 9.164, 7.56], [2.16, 10.691, 5.4], [0.0, 6.109, 9.719], [0.0, 7.636, 11.879], [2.16, 9.164, 11.879], [2.16, 10.691, 9.719], [0.0, 6.109, 14.039], [0.0, 7.636, 16.199], [2.16, 9.164, 16.199], [2.16, 10.691, 14.039], [4.32, -0.0, 1.08], [4.32, 1.527, 3.24], [6.48, 3.054, 3.24], [6.48, 4.582, 1.08], [4.32, -0.0, 5.4], [4.32, 1.527, 7.56], [6.48, 3.054, 7.56], [6.48, 4.582, 5.4], [4.32, -0.0, 9.719], [4.32, 1.527, 11.879], [6.48, 3.054, 11.879], [6.48, 4.582, 9.719], [4.32, -0.0, 14.039], [4.32, 1.527, 16.199], [6.48, 3.054, 16.199], [6.48, 4.582, 14.039], [4.32, 6.109, 1.08], [4.32, 7.636, 3.24], [6.48, 9.164, 3.24], [6.48, 10.691, 1.08], [4.32, 6.109, 5.4], [4.32, 7.636, 7.56], [6.48, 9.164, 7.56], [6.48, 10.691, 5.4], [4.32, 6.109, 9.719], [4.32, 7.636, 11.879], [6.48, 9.164, 11.879], [6.48, 10.691, 9.719], [4.32, 6.109, 14.039], [4.32, 7.636, 16.199], [6.48, 9.164, 16.199], [6.48, 10.691, 14.039], [8.588, 0.108, 18.442], [8.528, 1.408, 20.562], [2.009, 2.862, 20.529], [2.074, 4.555, 18.324], [8.522, 0.041, 22.654], [8.618, 1.489, 24.873], [2.109, 3.018, 24.863], [2.057, 4.536, 22.725], [8.604, 6.155, 18.417], [8.602, 7.516, 20.545], [2.003, 9.085, 20.527], [2.121, 10.851, 18.412], [8.609, 6.131, 22.638], [8.558, 7.613, 24.854], [2.123, 9.266, 24.863], [2.128, 10.854, 22.641], [4.361, 0.026, 18.358], [4.422, 1.462, 20.561], [6.597, 2.929, 20.548], [6.582, 4.473, 18.408], [4.452, 12.175, 22.729], [4.335, 1.541, 24.869], [6.523, 3.042, 24.887], [6.567, 4.476, 22.68], [4.367, 6.089, 18.324], [4.347, 7.689, 20.533], [6.63, 9.201, 20.685], [6.516, 10.731, 18.336], [4.326, 6.062, 22.711], [4.427, 7.78, 24.844], [6.555, 9.334, 24.784], [6.527, 10.772, 22.759], [8.588, 0.108, 27.127], [8.528, 1.408, 29.247], [2.009, 2.862, 29.214], [2.074, 4.555, 27.009], [8.522, 0.041, 31.339], [8.618, 1.489, 33.558], [2.109, 3.018, 33.549], [2.057, 4.536, 31.41], [8.604, 6.155, 27.102], [8.602, 7.516, 29.23], [2.003, 9.085, 29.212], [2.121, 10.851, 27.097], [8.609, 6.131, 31.323], [8.558, 7.613, 33.539], [2.123, 9.266, 33.548], [2.128, 10.854, 31.327], [4.361, 0.026, 27.043], [4.422, 1.462, 29.246], [6.597, 2.929, 29.233], [6.582, 4.473, 27.093], [4.452, 12.175, 31.414], [4.335, 1.541, 33.554], [6.523, 3.042, 33.572], [6.567, 4.476, 31.365], [4.367, 6.089, 27.009], [4.347, 7.689, 29.218], [6.63, 9.201, 29.37], [6.516, 10.731, 27.021], [4.326, 6.062, 31.396], [4.427, 7.78, 33.529], [6.555, 9.334, 33.469], [6.527, 10.772, 31.444]]}, "superlattice_after_relaxing": {"cell_A": [[8.639, 0.0, 0.0], [0.0, 12.218, 0.0], [0.0, 0.0, 34.649]], "symbols": ["Ga", "Sb", "Ga", "Sb", "Ga", "Sb", "Ga", "Sb", "Ga", "Sb", "Ga", "Sb", "Ga", "Sb", "Ga", "Sb", "Ga", "Sb", "Ga", "Sb", "Ga", "Sb", "Ga", "Sb", "Ga", "Sb", "Ga", "Sb", "Ga", "Sb", "Ga", "Sb", "Ga", "Sb", "Ga", "Sb", "Ga", "Sb", "Ga", "Sb", "Ga", "Sb", "Ga", "Sb", "Ga", "Sb", "Ga", "Sb", "Ga", "Sb", "Ga", "Sb", "Ga", "Sb", "Ga", "Sb", "Ga", "Sb", "Ga", "Sb", "Ga", "Sb", "Ga", "Sb", "Zn", "Se", "Mg", "Te", "Zn", "Te", "Zn", "Te", "Zn", "Se", "Mg", "Te", "Zn", "Te", "Mg", "Te", "Zn", "Te", "Zn", "Te", "Zn", "Te", "Zn", "Te", "Mg", "Te", "Mg", "Te", "Mg", "Te", "Zn", "Se", "Zn", "Se", "Mg", "Te", "Zn", "Te", "Zn", "Te", "Zn", "Se", "Mg", "Te", "Zn", "Te", "Mg", "Te", "Zn", "Te", "Zn", "Te", "Zn", "Te", "Zn", "Te", "Mg", "Te", "Mg", "Te", "Mg", "Te", "Zn", "Se"], "positions_A": [[-0.0, 0.032, 1.183], [0.002, 1.663, 3.248], [2.167, 3.187, 3.231], [2.169, 4.614, 1.01], [0.002, 0.098, 5.386], [-0.001, 1.621, 7.552], [2.159, 3.147, 7.559], [2.162, 4.686, 5.405], [-0.001, 0.102, 9.719], [-0.001, 1.634, 11.879], [2.162, 3.156, 11.884], [2.161, 4.678, 9.718], [0.002, 0.103, 14.034], [0.002, 1.553, 16.233], [2.144, 3.066, 16.109], [2.169, 4.696, 14.037], [-0.009, 6.107, 1.102], [0.008, 7.734, 3.201], [2.162, 9.28, 3.261], [2.162, 10.776, 1.109], [0.003, 6.213, 5.38], [0.001, 7.735, 7.553], [2.158, 9.264, 7.577], [2.159, 10.786, 5.423], [-0.001, 6.206, 9.72], [-0.0, 7.725, 11.896], [2.159, 9.254, 11.878], [2.157, 10.792, 9.73], [0.001, 6.212, 14.078], [-0.002, 7.675, 16.285], [2.144, 9.201, 16.103], [2.157, 10.8, 14.018], [4.328, 0.038, 1.156], [4.327, 1.654, 3.24], [6.482, 3.179, 3.26], [6.475, 4.599, 1.045], [4.321, 0.095, 5.384], [4.322, 1.621, 7.551], [6.482, 3.15, 7.568], [6.481, 4.692, 5.418], [4.321, 0.097, 9.717], [4.32, 1.624, 11.88], [6.477, 3.156, 11.895], [6.48, 4.677, 9.728], [4.318, 0.114, 14.052], [4.318, 1.57, 16.256], [6.496, 3.054, 16.115], [6.47, 4.698, 14.051], [4.334, 6.122, 1.166], [4.317, 7.738, 3.247], [6.483, 9.26, 3.212], [6.489, 10.749, 1.033], [4.32, 6.213, 5.404], [4.321, 7.743, 7.556], [6.483, 9.266, 7.554], [6.483, 10.782, 5.381], [4.321, 6.204, 9.701], [4.32, 7.732, 11.851], [6.481, 9.257, 11.879], [6.483, 10.789, 9.719], [4.319, 6.247, 14.027], [4.317, 7.719, 16.199], [6.492, 9.191, 16.109], [6.483, 10.804, 14.027], [8.612, 0.063, 18.369], [8.532, 1.276, 20.564], [1.998, 2.739, 20.557], [2.054, 4.487, 18.391], [8.527, -0.061, 22.668], [8.625, 1.406, 24.872], [2.115, 2.941, 24.862], [2.066, 4.452, 22.72], [8.614, 6.168, 18.429], [8.599, 7.446, 20.604], [1.996, 8.993, 20.505], [2.129, 10.706, 18.319], [8.61, 6.041, 22.664], [8.556, 7.525, 24.867], [2.117, 9.173, 24.847], [2.133, 10.755, 22.616], [4.344, -0.029, 18.317], [4.411, 1.353, 20.564], [6.602, 2.807, 20.528], [6.594, 4.431, 18.429], [4.453, 12.087, 22.733], [4.333, 1.45, 24.873], [6.522, 2.951, 24.865], [6.571, 4.377, 22.654], [4.344, 6.015, 18.371], [4.351, 7.618, 20.571], [6.636, 9.122, 20.705], [6.511, 10.663, 18.363], [4.34, 5.972, 22.73], [4.415, 7.679, 24.871], [6.544, 9.235, 24.799], [6.524, 10.678, 22.776], [8.597, 0.012, 27.117], [8.532, 1.309, 29.237], [2.002, 2.772, 29.207], [2.076, 4.468, 27.014], [8.513, -0.053, 31.337], [8.618, 1.456, 33.54], [2.134, 3.005, 33.607], [2.06, 4.44, 31.393], [8.603, 6.06, 27.103], [8.6, 7.438, 29.209], [1.997, 8.999, 29.213], [2.124, 10.745, 27.084], [8.607, 6.023, 31.269], [8.547, 7.552, 33.446], [2.143, 9.153, 33.543], [2.124, 10.755, 31.329], [4.355, -0.065, 27.045], [4.411, 1.375, 29.239], [6.596, 2.83, 29.195], [6.57, 4.39, 27.071], [4.452, 12.069, 31.389], [4.333, 1.468, 33.516], [6.494, 3.032, 33.617], [6.576, 4.361, 31.327], [4.356, 6.014, 27.054], [4.344, 7.605, 29.274], [6.63, 9.116, 29.354], [6.514, 10.646, 27.021], [4.342, 5.937, 31.422], [4.431, 7.626, 33.598], [6.527, 9.291, 33.528], [6.52, 10.663, 31.43]]}, "run_times": ["r²SCAN+rVV10 relaxation of a strained layer in VASP, 2 runs (4 to 32 atoms): 118 to 4,309 s each on 16 vCPUs (AMD EPYC).", "r²SCAN and HSE06 levels of a strained layer in VASP, 2 runs (4 to 32 atoms): 167 to 1,937 s each on 16 vCPUs (AMD EPYC, Intel Xeon).", "r²SCAN levels of a strained layer, without and with spin–orbit coupling, in VASP, 2 runs (4 to 32 atoms): 142 to 1,270 s each on 16 vCPUs (AMD EPYC).", "r²SCAN relaxation of the superlattice in VASP (128 atoms): 3,379 s on 60 vCPUs (AMD EPYC)."]}